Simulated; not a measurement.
{"formula": "CsGaHP3O10", "space_group": "Pca2_1", "property": "spin–orbit splittings at the band edges", "method": {"name": "r²SCAN with spin–orbit coupling", "program": "dft", "known_error": "In our tests on 11 semiconductors with no atom heavier than tellurium, r²SCAN's split-off energies were typically 5% under the measured ones (in Carrier and Wei, arXiv:cond-mat/0403409), while its gaps are usually too narrow, and its spin splittings have had only one test against measurement (Sakano et al., arXiv:1205.3005)."}, "notes": ["The bands, and so the gap, were made self-consistent with spin–orbit coupling, with no atom moved.", "The remaining notes are on the crystal's structure and ground state.", "The gap in r²SCAN is typically 20 to 30% too narrow, by our tests."], "structure": {"cell": {"a": 11.796, "b": 4.976, "c": 15.749}, "sites": [["Cs", "4a", 0.1205, 0.0278, 0], ["Ga", "4a", 0.1847, 0.0007, 0.2656], ["H", "4a", 0.1352, 0.4874, 0.5091], ["P", "4a", 0.0663, 0.7589, 0.7603], ["P", "4a", 0.0983, 0.5063, 0.3736], ["P", "4a", 0.2384, 0.5, 0.6514], ["O", "4a", 0.0216, 0.5477, 0.8285], ["O", "4a", 0.0308, 0.0827, 0.2259], ["O", "4a", 0.0662, 0.4495, 0.4677], ["O", "4a", 0.1123, 0.5778, 0.6864], ["O", "4a", 0.1245, 0.801, 0.3636], ["O", "4a", 0.1603, 0.9105, 0.803], ["O", "4a", 0.1768, 0.6821, 0.1947], ["O", "4a", 0.1872, 0.3156, 0.3408], ["O", "4a", 0.2325, 0.5454, 0.5567], ["O", "4a", 0.2459, 0.2042, 0.1711]], "relaxed_in": "r²SCAN", "starting_structure": "a calculated one from the Materials Project"}, "values": {"r²SCAN_gap_without_the_coupling_eV": 5.87, "r²SCAN_gap_with_the_coupling_eV": 5.87, "valence_top_at": "Γ", "conduction_bottom_at": "Γ", "valence_spin_splitting_meV": 0, "valence_spin_splitting_coefficient_α_eV_Å": "under 0.05", "conduction_spin_splitting_meV": 0, "conduction_spin_splitting_coefficient_α_eV_Å": "under 0.05"}, "ground_state": {"method": "r²SCAN", "program": "dft", "energy_above_hull_meV_per_atom": 0, "magnetic_order": "none"}, "notes_on_the_results": {"notes": ["Without the coupling, neither edge is a threefold level that lies clear of the other bands, so no split-off energy is given.", "Spins at the valence edge: the band's two branches lie within 1 meV of each other. Near Γ they have no splitting that is linear in k, or one with a coefficient under 0.05 eV Å. The fit gives about 0.009, which is too small to be resolved here.", "Spins at the conduction edge: the band's two branches lie within 1 meV of each other. Near Γ they have no splitting that is linear in k, or one with a coefficient under 0.05 eV Å."]}, "run_times": {"this_property": ["r²SCAN+SOC single point with band energies (64 atoms, 12 k-points, with a search for the band edges over many further k-points): 5.3 min on 16 vCPUs (AMD EPYC)."]}}